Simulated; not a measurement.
{"material": "amorphous Si₈₂Ge₁₀Ca₈ oxide", "nominal_atomic_percent": {"Ca": 2.74, "Ge": 3.42, "O": 65.75, "Si": 28.08}, "how_its_cells_were_made": "The learned potential PET-MAD-S 1.6 cooled 6 melts of about 100 atoms (starting temperature 3900 to 4400 K) at 87 to 96 K/ps, with its pressure corrected to DFT's, to 45% of their starting temperature, and then to 300 K in a few ps. VASP, in r²SCAN+rVV10 without spin, then relaxed each glass's atoms and volume at 0 K. Springs kept the hot anions from pairing. So fast a quench leaves more disorder than a real glass has, and the composition may really crystallise or unmix.", "cell": "Number 5 of 6. One cell's values scatter about the glass's.", "atoms_in_the_cell": {"Ca": 3, "Ge": 3, "O": 65, "Si": 28}, "structure": {"method": "A learned potential's quench, last relaxed in r²SCAN+rVV10 by our DFT code.", "cubic_cell_side_angstrom": 11.389, "positions_angstrom": {"Ca": [[5.49, 6.54, 10.08], [1.91, 0.82, 9.51], [4.3, 9.94, 10.99]], "Ge": [[0.49, 5.81, 2.21], [3.53, 4.04, 8.6], [5.69, 8.28, 6.23]], "O": [[6.15, 1.49, 8.95], [0.54, 8.66, 0.57], [9.92, 7.74, 8.2], [4.23, 8.02, 2.56], [3.91, 4.02, 6.86], [9.72, 0.37, 2.62], [6.96, 9.18, 7.05], [9.23, 2.76, 7.67], [8.93, 5.34, 8.57], [1.72, 7.71, 9.86], [8.68, 9.8, 9.12], [7.39, 7.54, 8.9], [2.43, 1.94, 6.22], [2.29, 7.27, 7.31], [9.67, 7.98, 10.85], [9.59, 2.92, 3.33], [4.54, 5.55, 3.14], [2.81, 1.24, 3.05], [6.52, 11.28, 4.59], [9.72, 2.28, 0.73], [5.57, 8.1, 0.28], [3.95, 0.15, 9.27], [2.88, 3.36, 1.55], [7.56, 1.83, 2.09], [3.31, 5.7, 9.17], [7.6, 3.48, 9.58], [4.95, 1.96, 5.45], [6.23, 8.56, 4.62], [6.65, 4.36, 1.97], [10.46, 1.08, 9.75], [6.64, 6.91, 2.37], [0.09, 2.8, 5.2], [0.71, 0.19, 5.34], [8.48, 9.83, 4.0], [5.67, 6.54, 6.54], [11.31, 9.58, 9.53], [0.63, 4.62, 0.92], [3.26, 3.5, 4.25], [6.46, 9.55, 2.35], [0.88, 2.12, 0.09], [5.3, 11.32, 6.94], [4.04, 10.99, 4.52], [5.09, 2.41, 2.58], [11.34, 4.96, 3.66], [2.13, 10.29, 10.66], [4.1, 10.75, 1.69], [2.42, 2.92, 9.13], [3.03, 7.06, 4.76], [4.08, 8.88, 6.37], [4.23, 8.07, 9.13], [0.63, 2.63, 2.63], [1.53, 9.11, 5.63], [0.23, 1.64, 7.53], [7.14, 4.29, 6.99], [10.56, 6.84, 1.79], [6.04, 2.54, 0.09], [10.97, 9.73, 3.92], [10.74, 3.4, 9.7], [6.15, 10.23, 9.26], [2.08, 6.46, 2.41], [6.84, 5.25, 4.49], [5.11, 3.97, 9.46], [1.97, 10.23, 3.28], [9.62, 9.32, 1.69], [8.22, 6.59, 6.43]], "Si": [[2.71, 8.08, 5.98], [0.86, 1.64, 6.01], [8.64, 6.81, 7.98], [0.99, 10.18, 4.54], [10.74, 2.25, 10.89], [3.34, 11.08, 3.01], [3.45, 6.77, 3.23], [8.21, 3.95, 8.17], [6.16, 2.79, 9.89], [2.89, 7.26, 8.82], [9.92, 8.8, 9.45], [6.88, 9.85, 3.89], [10.49, 2.24, 8.53], [9.71, 10.18, 3.05], [5.33, 0.13, 8.54], [5.18, 0.35, 5.38], [1.15, 9.08, 10.51], [6.17, 5.52, 3.02], [9.16, 1.82, 2.21], [1.31, 3.18, 1.26], [11.1, 3.35, 3.74], [3.53, 2.65, 2.88], [6.94, 5.63, 6.05], [5.72, 8.18, 1.86], [6.34, 2.79, 1.66], [10.43, 8.19, 0.89], [3.65, 2.89, 5.72], [7.25, 9.22, 8.63]]}}, "density": {"method": "The volume that VASP's r²SCAN+rVV10 gave after the learned potential's quench.", "known_error": "It was 4% from the measured density (root mean square) in 45 oxide glasses and dense films.", "g_per_cm3": 2.43}, "thermal_conductivity": {"method": "Calculated by the harmonic theory of Allen and Feldman, in r²SCAN+rVV10 without spin, by our plane-wave PAW DFT code. That relaxed the cell's atoms again at its volume, to 0.003 eV/Å, and found its force constants by perturbation theory, at 500 eV and Γ. They were interpolated to 4×4×4 wavevectors, with the long-ranged forces of the Born charges. A mode's diffusivity sums its couplings to the others by the heat flux, and we gave that sum's delta function a Gaussian's standard deviation of 1.5 meV, which is four spacings of the lower half of the modes. The modes have Bose–Einstein statistics, and the structure is frozen at every temperature. Anharmonicity, the long free paths of sound waves, any electrons' heat and a film's interfaces are left out.", "known_error": "It usually reads low, and it failed its check on films. For about 55 bulk oxide glasses at room temperature, it gave a median 0.8 of the measured value, and 0.65 to 1.1 for eight in ten. About a quarter of those were measured as diffusivities, which we multiplied by our own heat capacities. For 19 oxide and nitride films the median was 0.8 too, but that range was 0.5 to 1.6, and it predicted the changes between one laboratory's films no better than assuming none. In–Zn and In–Ga–Zn oxides read 0.45 to 0.75, and no oxide of Hf or Zr could be checked. Other temperatures are nearly unchecked, and the cold values can be much lower still, as Si₃N₄'s was at 100 K.", "at_300_k_w_per_m_k": 0.853, "along_x_y_and_z_at_300_k_w_per_m_k": [0.823, 0.792, 0.945], "by_temperature_w_per_m_k": {"100 K": 0.451, "150 K": 0.614, "200 K": 0.721, "250 K": 0.797, "300 K": 0.853, "400 K": 0.93, "500 K": 0.979, "600 K": 1.01}}, "dielectric_response": {"method": "Perturbation theory in r²SCAN+rVV10 by our DFT code, on a shifted 2×2×2 mesh, with the ions' part from the harmonic modes at Γ. One soft mode can dominate that part in a cell.", "known_error": "These weren't themselves checked against measurements. In 356 oxide cells both constants were a median 2% above those of a method in VASP, whose static constant erred by about 25% against measured oxides. That one was 1.6 to 1.8 times too high for five of nine films with much La or Zr, and only 0.4 to 0.6 of the four highest measured constants, those of Nb₂O₅, SrTa₂O₆, LaLuO₃ and a bismuth borate.", "electronic_dielectric_constant": 2.25, "static_dielectric_constant": 4.54, "mean_born_charges_e": {"Ca": 2.31, "Ge": 3.11, "O": -1.61, "Si": 3.17}}, "run_times": ["r²SCAN+rVV10 relaxation, perturbation theory with a field and Allen–Feldman sums in our DFT code (99 atoms): 411 s on 16 vCPUs (AMD EPYC)."]}